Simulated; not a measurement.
{"title": "CF₄ breaking its C–F bond, on bare tetragonal SrTiO₃(001), TiO₂-ended", "sort": "an etchant's dissociation", "process": "chemical etching, by neutral molecules or atoms in a vacuum, with no ions, light or solvent", "equation": "the surface + CF₄(g) → CF₂ (on 1 O) + 2 F (each on 1 Ti)", "notation": "A star marks an atom that is bound to the rest of the solid, a dot a dangling bond, and (g) one molecule or atom in the gas.", "surface": "bare tetragonal SrTiO₃(001), TiO₂-ended.", "molecules": ["CF₄, carbon tetrafluoride"], "series": [{"series": "A molecule breaks one of its bonds on a bare surface (the surface: bare tetragonal SrTiO₃(001), TiO₂-ended)", "what_changes": "the etchant", "here": "CF₄"}, {"series": "A molecule breaks one of its bonds on a bare surface (the etchant: CF₄)", "what_changes": "the surface and its site", "here": "bare tetragonal SrTiO₃(001), TiO₂-ended"}], "method": {"slab": "The slab was cut from the bulk crystal, with 5 planes, of which the lowest 2 are held. Its back is bare and relaxed. For this record DFT relaxed all but the 40 held atoms of the slab's 104 (Sr₁₆Ti₂₄O₆₄), in a periodic cell of 11.00 by 11.00 Å at 90° (1.21 nm²) that is 25 Å high.", "dft": "Plane-wave PAW DFT, with a cutoff of 570 eV (around which the plane waves fade out), a 2×2 mesh of k-points shifted from Γ by 0.5 and 0.5 of a step, Gaussian smearing of 0.01 eV and a dipole correction. Each gas is one molecule in a box, at the same cutoff. Structures were converged on r²SCAN+rVV10's own forces, to 0.03 eV/Å unless a doubt says otherwise, by our optimiser, in which a learned potential only chooses the next point. Each energy is then a single point with a search for lower electronic states, magnetic ones included. The values in HSE06-D3(BJ), rev-vdW-DF2, RPBE and ωB97M-V are such single points on r²SCAN+rVV10's structures, and not those methods' own minima or saddles. RPBE has no dispersion term, so can put a state that dispersion binds, as it does a large adsorbed molecule, far too high.", "search": "Paths were searched with the potential PET-MAD (PET-MAD-S 1.6, learned from r²SCAN without spin), with D3(BJ) added. From 2 choices of reacting atoms it relaxed 94 poses with the bonds half made, tried to climb from 1 of them to saddles, and drove the bonds from 10 other starts, and found 10 paths, repeats included. 2 of the lowest paths were then tried in DFT. The record gives one that runs downhill from the gas if there is one, and otherwise the lowest, preferring those without side reactions. Each saddle has a negative curvature in DFT, and was followed down on both sides. A lower path, or another reaction altogether, may exist. Any barrier between the gas and the path's start wasn't searched for in DFT. Beside those counts, a second search from 20 new starts, with another learned potential, offered DFT one further path. The path that is given came from it. The lowest product was sought from poses of the whole gas, and then by 426 relaxations in another learned potential, with the fragments set down at random sites or as in like cases' products. DFT relaxed 4 of the forms that those searches gave. The times that are listed leave out those searches' runs on the potentials.", "zero_point_terms": "They are harmonic, from the vibrations of 14 atoms at and around the reacting bonds, with all the others held.", "warnings": "The optimiser's points go through the program's interface for dynamics, which can warn of a trajectory's energy whenever the search jumps to an unrelated structure. A real change of electronic state at a given structure shows against its single point, and is then listed as a doubt."}, "known_errors": ["This sort of step hasn't been checked against measurements. Where 17 saddles from the same search were set against experiments, mostly for small molecules on silicon and metals, r²SCAN+rVV10's energy from the gas was off by 0.38 eV on average (70% of their mean size), and too low in 16.", "In a random 44 steps with a whole barrier, a harder search from another seed moved that by a mean 0.04 eV (3%), and lowered no highest saddle by over 0.05 eV, but in two it found only a barrier 0.3 or 0.5 eV (5 or 48%) higher. Of eight with a partial or stray path, it lowered one by 1.05 eV (75% of those barriers' mean). Of 11 with no barrier, it gave a saddle in one. ", "Energies are electronic ones, extrapolated to no smearing, with no zero-point, thermal or entropy terms and no spin–orbit coupling. They hold for this slab and coverage, and the slab's size wasn't varied for this case.", "The usual search tries only some starts, at nearby pairs of sites, so for a dissociation it can miss a much easier route, such as an attack from another side or by a farther atom."], "doubts": ["This slab is the plain cut of the crystal's low-temperature form, and leaves out any reconstruction of the real face.", "Some of these results are doubtful; see the notes after them."], "reacting_bonds": {"mechanism_searched": "One C–F bond parts. The halves were drawn towards open atoms of the surface, but are free to end anywhere, or to part further.", "site_and_mechanism": "with F drawn to Ti and C to O", "bonds_to_break": ["F106–C105"], "pairs_that_the_search_drew_together": ["Ti81–F106", "O89–C105"]}, "outcome": "One saddle was found on the path. The lowest product found with no other bond of the gas parted is CF₃ (on 1 O and 1 Ti) + F (on 1 Ti).", "values": [{"quantity": "barrier", "definition": "The energy of the saddle less that of the path's start.", "eV": {"r²SCAN+rVV10": 2.03, "HSE06-D3(BJ)": 2.36, "rev-vdW-DF2": 1.96, "RPBE": 2.42, "ωB97M-V": 2.26}, "agreement": "The slab's 4 methods with dispersion span 0.40 eV, or 20% of r²SCAN+rVV10's value.", "zero_point_term_to_add_eV": {"r²SCAN+rVV10": -0.06}}, {"quantity": "saddle's energy from the gas", "definition": "The energy of the saddle less that of the reactants apart. It's negative where the saddle lies below the gas's level.", "eV": {"r²SCAN+rVV10": 1.68, "HSE06-D3(BJ)": 2.09, "rev-vdW-DF2": 1.74, "RPBE": 2.61, "ωB97M-V": 1.93}, "agreement": "The slab's 4 methods with dispersion agree on the sign, and span 0.41 eV, or 24% of r²SCAN+rVV10's value. RPBE, without dispersion, has the same sign as r²SCAN+rVV10.", "zero_point_term_to_add_eV": {"r²SCAN+rVV10": -0.04}}, {"quantity": "reverse barrier", "definition": "The energy of the saddle less that of the path's end.", "eV": {"r²SCAN+rVV10": 3.86, "HSE06-D3(BJ)": 4.12, "rev-vdW-DF2": 3.68, "RPBE": 3.87, "ωB97M-V": 4.12}, "agreement": "The slab's 4 methods with dispersion span 0.44 eV, or 11% of r²SCAN+rVV10's value.", "zero_point_term_to_add_eV": {"r²SCAN+rVV10": -0.06}}, {"quantity": "largest rise", "definition": "Each method's own largest rise from one state to a later one, between the reactants and the products, among the states that it calculated. In r²SCAN+rVV10 it's from the path's start to the saddle.", "eV": {"r²SCAN+rVV10": 2.03, "HSE06-D3(BJ)": 2.36, "rev-vdW-DF2": 1.96, "RPBE": 2.61, "ωB97M-V": 2.26}, "agreement": "The slab's 4 methods with dispersion span 0.40 eV, or 20% of r²SCAN+rVV10's value.", "zero_point_term_to_add_eV": {"r²SCAN+rVV10": -0.06}}, {"quantity": "adsorption energy", "definition": "The energy of the path's start less that of the reactants apart. It's negative where the gas binds, before it reacts. Only places near the reacting sites were searched.", "eV": {"r²SCAN+rVV10": -0.35, "HSE06-D3(BJ)": -0.26, "rev-vdW-DF2": -0.22, "RPBE": 0.19, "ωB97M-V": -0.34}, "agreement": "The slab's 4 methods with dispersion agree on the sign, and span 0.13 eV, or 37% of r²SCAN+rVV10's value. RPBE, without dispersion, has the opposite sign to r²SCAN+rVV10.", "zero_point_term_to_add_eV": {"r²SCAN+rVV10": 0.02}}, {"quantity": "reaction energy", "definition": "The energy of the path's end less that of the reactants apart. It's negative where the step releases energy. The product is the minimum in which this path ends, and may not be the lowest.", "eV": {"r²SCAN+rVV10": -2.18, "HSE06-D3(BJ)": -2.02, "rev-vdW-DF2": -1.93, "RPBE": -1.26, "ωB97M-V": -2.19}, "agreement": "The slab's 4 methods with dispersion agree on the sign, and span 0.26 eV, or 12% of r²SCAN+rVV10's value. RPBE, without dispersion, has the same sign as r²SCAN+rVV10.", "zero_point_term_to_add_eV": {"r²SCAN+rVV10": 0.02}}, {"quantity": "reaction energy to the lowest product found", "definition": "The energy of the same bond's splitting, to the lowest product of a separate search over sites and conformers, which a learned potential proposed and DFT relaxed. No path to that product was calculated. This case's series take this value. In it C105 is bonded to O98, F107, F109 and F108; F106 is bonded to Ti83.", "eV": {"r²SCAN+rVV10": -2.37, "HSE06-D3(BJ)": -2.3, "rev-vdW-DF2": -2.14, "RPBE": -1.54, "ωB97M-V": -2.44}, "agreement": "The slab's 4 methods with dispersion agree on the sign, and span 0.30 eV, or 13% of r²SCAN+rVV10's value. RPBE, without dispersion, has the same sign as r²SCAN+rVV10."}], "rate_constants": {"about": "log₁₀ of rates in s⁻¹ over one saddle at one site, by harmonic transition-state theory. Each takes its method's energies, and r²SCAN+rVV10's quantum vibrations of the atoms that the zero-point terms cover, with those under 50 cm⁻¹ raised to that. The spread is that of the methods with dispersion. It isn't the whole error, since tunnelling, other paths, anharmonic motion and the other atoms' entropy are left out. None is given where a barrier is too low for the theory, or from a molecule that the method binds by under 3kT. They haven't been checked against measurements, and aren't rates of growth or etching.", "tables": [{"of": "From the gas over the saddle. It's for a free site and an ideal gas at 1 Torr, and holds while adsorbed molecules mostly desorb again. None is given where they would mostly fill the site.", "rates": [{"celsius": 25, "log10_per_second": {"r²SCAN+rVV10": -27.0, "HSE06-D3(BJ)": -34.0, "rev-vdW-DF2": -28.0, "RPBE": -42.7, "ωB97M-V": -31.2}, "spread_in_decades": 7.0}, {"celsius": 250, "log10_per_second": {"r²SCAN+rVV10": -14.7, "HSE06-D3(BJ)": -18.6, "rev-vdW-DF2": -15.3, "RPBE": -23.7, "ωB97M-V": -17.1}, "spread_in_decades": 3.9}, {"celsius": 600, "log10_per_second": {"r²SCAN+rVV10": -7.9, "HSE06-D3(BJ)": -10.3, "rev-vdW-DF2": -8.2, "RPBE": -13.3, "ωB97M-V": -9.3}, "spread_in_decades": 2.4}]}, {"of": "From the path's start over the saddle. The molecule can desorb instead, so this doesn't rank gases by how readily they react.", "rates": [{"celsius": 25, "log10_per_second": {"r²SCAN+rVV10": -21.9, "HSE06-D3(BJ)": -27.3, "rev-vdW-DF2": -20.6, "RPBE": null, "ωB97M-V": -25.8}, "spread_in_decades": 6.7}, {"celsius": 250, "log10_per_second": {"r²SCAN+rVV10": -7.5, "HSE06-D3(BJ)": -10.6, "rev-vdW-DF2": -6.8, "RPBE": null, "ωB97M-V": -9.7}, "spread_in_decades": 3.8}, {"celsius": 600, "log10_per_second": {"r²SCAN+rVV10": 0.2, "HSE06-D3(BJ)": -1.6, "rev-vdW-DF2": null, "RPBE": null, "ωB97M-V": -1.1}}]}, {"of": "Backwards from the path's end over the saddle.", "rates": [{"celsius": 25, "log10_per_second": {"r²SCAN+rVV10": -52.2, "HSE06-D3(BJ)": -56.5, "rev-vdW-DF2": -49.0, "RPBE": -52.3, "ωB97M-V": -56.5}, "spread_in_decades": 7.5}, {"celsius": 250, "log10_per_second": {"r²SCAN+rVV10": -24.5, "HSE06-D3(BJ)": -27.0, "rev-vdW-DF2": -22.8, "RPBE": -24.6, "ωB97M-V": -27.0}, "spread_in_decades": 4.2}, {"celsius": 600, "log10_per_second": {"r²SCAN+rVV10": -9.8, "HSE06-D3(BJ)": -11.3, "rev-vdW-DF2": -8.8, "RPBE": -9.9, "ωB97M-V": -11.3}, "spread_in_decades": 2.5}]}]}, "states": {"about": "All of these are r²SCAN+rVV10's, unless a key names another method. An atom's number is its place in the cell, and a bonded neighbour is any atom within about 1.3 times the sum of the covalent radii, which at a saddle can be a mere contact. Energies count from the surface before the step, with any arriving gas far away. An imaginary wavenumber is from DFT's curvature along a direction that the optimiser's model gave, so its size is a lower limit. Stiff vibrations are the harmonic ones above 1300 cm⁻¹, of the atoms around the reacting bonds alone. A slab's gap and edges are those of the whole thin slab at its k-points, surface states and underside included, so they aren't the material's own. Those points omit Γ, so they can overstate even the slab's gap, and serve only to compare states. Where a molecule has no bound empty level, its LUMO is a state of its box. The dipole is the whole cell's, and is positive where its positive end is on top.", "in_order": [{"state": "the surface before the step", "is": "a minimum", "bonded_neighbours_Å": {"Ti81": "O89 1.85, O77 1.85, O101 1.86, O97 2.04, O93 2.05", "O89": "Ti81 1.85, Ti85 2.05, Sr65 2.65, Sr69 2.70"}, "bader_charges_e": {"Ti81": 2.29, "O89": -1.25}, "gap_eV": {"r²SCAN+rVV10": 1.88, "HSE06-D3(BJ)": 3.03}, "band_edges_from_the_vacuum_eV": {"r²SCAN+rVV10": {"highest_filled": -5.64, "lowest_empty": -3.76}, "HSE06-D3(BJ)": {"highest_filled": -6.31, "lowest_empty": -3.28}}, "dipole_e_Å": 0.0}, {"state": "the arriving gas", "is": "a molecule of CF₄", "lengths_Å": {"F106–C105": 1.32}, "bonded_neighbours_Å": {"C105": "F107 1.32, F106 1.32, F109 1.32, F108 1.32", "F106": "C105 1.32"}, "bader_charges_e": {"C105": 2.66, "F106": -0.66}, "homo_lumo_gap_eV": {"r²SCAN+rVV10": 10.81, "HSE06-D3(BJ)": 11.9}}, {"state": "the path's start", "is": "a minimum", "energy_eV": -0.35, "lengths_Å": {"F106–C105": 1.32, "Ti81–F106": 3.46, "O89–C105": 3.18}, "bonded_neighbours_Å": {"Ti81": "O77 1.85, O89 1.85, O101 1.86, O97 2.03, O93 2.05", "O89": "Ti81 1.85, Ti85 2.06, Sr65 2.64, Sr69 2.69", "C105": "F107 1.31, F106 1.32, F108 1.32, F109 1.35", "F106": "C105 1.32"}, "bader_charges_e": {"Ti81": 2.29, "O89": -1.25, "C105": 2.66, "F106": -0.67, "sum over the atoms from the gas": -0.02}, "gap_eV": {"r²SCAN+rVV10": 1.89, "HSE06-D3(BJ)": 3.04}, "dipole_e_Å": 0.11, "other_bonds_since_the_reactants": "Ti85–F109 formed"}, {"state": "the saddle", "is": "a saddle", "energy_eV": 1.68, "lengths_Å": {"F106–C105": 1.52, "Ti81–F106": 2.12, "O89–C105": 2.0}, "imaginary_wavenumber_per_cm": 389, "bonded_neighbours_Å": {"Ti81": "O101 1.83, O93 1.89, O77 1.89, O89 2.02, O97 2.11, F106 2.12", "O89": "Ti81 2.02, Ti85 2.07, Sr65 2.72, Sr69 2.90", "C105": "F107 1.30, F108 1.34, F106 1.52, F109 1.53", "F106": "C105 1.52, Ti81 2.12"}, "bader_charges_e": {"Ti81": 2.32, "O89": -1.15, "C105": 2.21, "F106": -0.58, "sum over the atoms from the gas": -0.26}, "gap_eV": {"r²SCAN+rVV10": 1.89, "HSE06-D3(BJ)": 3.05}, "dipole_e_Å": -0.19, "other_bonds_since_the_reactants": "Ti85–F109 formed"}, {"state": "the path's end", "is": "a minimum", "energy_eV": -2.18, "lengths_Å": {"F106–C105": 2.31, "Ti81–F106": 1.84, "O89–C105": 1.21}, "stiff_vibrations_per_cm": [1366, 1747], "bonded_neighbours_Å": {"Ti81": "O93 1.77, O101 1.84, O97 2.05, O77 2.10, O89 2.36, F106 1.84", "O89": "C105 1.21, Ti81 2.36, Ti85 2.37", "C105": "O89 1.21, F108 1.28, F107 1.28", "F106": "Ti81 1.84"}, "bader_charges_e": {"Ti81": 2.33, "O89": -1.33, "C105": 2.6, "F106": -0.69, "sum over the atoms from the gas": -0.08}, "gap_eV": {"r²SCAN+rVV10": 1.82, "HSE06-D3(BJ)": 2.98}, "dipole_e_Å": -0.3, "other_bonds_since_the_reactants": "Ti85–F109 formed, and Sr65–O89, Sr69–O89, Ti81–O89 and C105–F109 parted"}]}, "structures": {"about": "Positions in Å of the reacting groups and the atoms that hold them, with the vacuum along +z. The minima and saddles are r²SCAN+rVV10's. The slab is periodic in its plane, so two bonded atoms may be printed a cell apart.", "the path's start": "Sr65 2.71 -0.02 11.95; Sr69 -0.02 2.73 11.95; O77 2.77 2.76 11.85; Ti81 2.68 2.74 13.69; Ti85 -0.09 -0.01 13.71; O89 1.43 1.38 13.77; O93 4.19 4.12 13.77; O97 4.17 1.37 13.80; O101 1.43 4.13 13.78; C105 1.27 0.53 16.83; F106 1.30 1.84 16.74; F107 2.38 0.00 16.37; F108 1.08 0.17 18.09; F109 0.22 0.06 16.12", "the saddle": "Sr65 2.71 0.00 11.98; Sr69 -0.02 2.74 11.96; O77 2.69 2.67 11.87; Ti81 2.74 2.86 13.74; Ti85 -0.12 0.00 13.75; O89 1.46 1.32 14.00; O93 4.16 4.10 13.75; O97 4.20 1.35 13.72; O101 1.41 4.12 13.71; C105 1.70 1.07 15.97; F106 2.44 2.38 15.79; F107 2.61 0.15 15.90; F108 1.41 1.34 17.25; F109 0.38 0.32 15.77", "the path's end": "Sr65 2.71 0.00 11.92; Sr69 -0.01 2.73 11.97; O77 2.64 2.61 11.88; Ti81 2.94 3.03 13.91; Ti85 -0.27 -0.19 13.91; O89 1.42 1.35 14.55; O93 4.22 4.20 13.53; O97 4.14 1.39 13.70; O101 1.45 4.10 13.71; C105 1.47 1.29 15.76; F106 3.06 2.97 15.74; F107 2.25 0.51 16.41; F108 0.75 2.01 16.54; F109 -0.19 -0.30 15.74"}, "notes_on_the_results": {"doubts": ["By the path's end, C105–F109 parted too. The search didn't ask for that, and the energies include it."]}, "run_times": ["search for the step's paths with the learned potential PET-MAD and D3(BJ) (109 atoms): 1,648 s on 16 vCPUs (AMD EPYC).", "starts for a second search with the learned potential PET-MAD and D3(BJ) (109 atoms): 438 s on 8 vCPUs (Intel Xeon).", "searches for saddles and their ends with a learned potential, and not DFT (109 atoms): 64 s on one shared H100.", "single points on a second search's paths with the learned potential PET-MAD and D3(BJ) (109 atoms): 85 s on 4 vCPUs (AMD EPYC).", "r²SCAN+rVV10 relaxation, with the learned potential PET-MAD choosing the steps, 7 runs (104 to 109 atoms): 132 to 278 s each on 16 vCPUs (AMD EPYC 9755, Intel Xeon, Intel Xeon 6975P-C, Intel Xeon Platinum 8488C).", "r²SCAN+rVV10 single point, with a search for lower electronic states, 10 runs (104 to 109 atoms): 225 to 594 s each on 16 vCPUs (AMD EPYC, AMD EPYC 9755, Intel Xeon).", "r²SCAN+rVV10 relaxation of a molecule in the DFT code, with the learned potential PET-MAD choosing the steps (5 atoms): 15 s on 8 vCPUs (AMD EPYC).", "r²SCAN+rVV10 single point of a molecule in the DFT code, with a search for lower electronic states (5 atoms): 16 s on 8 vCPUs (AMD EPYC).", "r²SCAN+rVV10 search for saddles and their ends in the DFT code, with the learned potential PET-MAD choosing the steps (109 atoms): 2,932 s on 16 vCPUs (Intel Xeon).", "rev-vdW-DF2 single point, with a search for lower electronic states, 2 runs (104 to 109 atoms): 142 to 179 s each on 16 vCPUs (AMD EPYC, Intel Xeon 6975P-C).", "RPBE single point, with a search for lower electronic states, 2 runs (104 to 109 atoms): 111 to 143 s each on 16 vCPUs (AMD EPYC, Intel Xeon 6975P-C).", "HSE06-D3(BJ) single point, with a search for lower electronic states (109 atoms): 33 s on one H100.", "ωB97M-V single point, with a search for lower electronic states (109 atoms): 83 s on one H100.", "rev-vdW-DF2 single point of a molecule in the DFT code, with a search for lower electronic states (5 atoms): 10 s on 8 vCPUs (AMD EPYC).", "RPBE single point of a molecule in the DFT code, with a search for lower electronic states (5 atoms): 5 s on 8 vCPUs (AMD EPYC).", "HSE06-D3(BJ) single point of a molecule in the DFT code, with a search for lower electronic states (5 atoms): 13 s on 8 vCPUs (AMD EPYC).", "ωB97M-V single point of a molecule in the DFT code, with a search for lower electronic states (5 atoms): 56 s on 8 vCPUs (AMD EPYC).", "HSE06-D3(BJ) single point, with a search for lower electronic states (104 atoms): 1,030 s on 16 vCPUs (Intel Xeon).", "ωB97M-V single point, with a search for lower electronic states (104 atoms): 4,583 s on 16 vCPUs (Intel Xeon).", "rev-vdW-DF2 single points on 3 structures in the DFT code, with a search for lower electronic states (109 atoms): 458 s on 16 vCPUs (Intel Xeon).", "RPBE single points on 3 structures in the DFT code, with a search for lower electronic states (109 atoms): 355 s on 16 vCPUs (Intel Xeon).", "HSE06-D3(BJ) single points on 3 structures in the DFT code, with a search for lower electronic states (109 atoms): 2,924 s on 16 vCPUs (AMD EPYC).", "ωB97M-V single points on 3 structures in the DFT code, with a search for lower electronic states (109 atoms): 17,231 s on 16 vCPUs (Intel Xeon).", "r²SCAN+rVV10 force constants by finite differences in the DFT code, 4 runs (104 to 109 atoms): 1,090 to 3,375 s each on 16 vCPUs (AMD EPYC, Intel Xeon).", "r²SCAN+rVV10 force constants by finite differences in the DFT code (5 atoms): 65 s on 8 vCPUs (AMD EPYC)."]}